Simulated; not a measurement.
{"formula": "TiCrIr2B2", "space_group": "P-62m", "property": "a calculation that gave no result", "of": {"calculation": "magnetocrystalline anisotropy", "settings": {"functional": "r2SCAN", "self-consistent": false}}, "method": {"name": "magnetocrystalline anisotropy, for the crystal as relaxed in r²SCAN", "program": "dft"}, "notes": ["The remaining notes are on the crystal's structure and ground state.", "r²SCAN puts the magnetic metals Cr, Fe and Co too low in energy beside many of their compounds, so one that has been made can seem unstable, most of all where that element is among its competing phases.", "r²SCAN can give a metal moments that are too large, or that the real one lacks, and can choose the wrong order."], "caution": "The crystal's structure or ground state is in some doubt; see the notes after the results.", "structure": {"cell": {"a": 8.5, "c": 3.246}, "sites": [["Ti", "3f", 0.415, 0, 0], ["Cr", "3f", 0.8244, 0, 0], ["Ir", "6k", 0.1873, 0.7259, 0.5], ["B", "1b", 0, 0, 0.5], ["B", "2c", "1/3", "2/3", 0], ["B", "3g", 0.2035, 0, 0.5]], "relaxed_in": "r²SCAN", "starting_structure": "a calculated one from the Materials Project"}, "ground_state": {"method": "r²SCAN", "program": "dft", "energy_above_hull_meV_per_atom": 46, "magnetic_order": "ferrimagnetic", "kind_of_order_is_decided_in_this_method": false}, "notes_on_the_results": {"notes": ["The anisotropy is not settled, since the spins' response to spin–orbit coupling comes out unstable. An unstable response may be the method's fault, or the calculated collinear order may be no minimum.", "The remaining notes are on the crystal's structure and ground state.", "The magnetic order is undecided, since most of the net moment is that of Cr spins, alone or in chains or layers, on which the other spins' couplings largely cancel, and no order was obtained that differs only in that these alternate.", "A non-collinear magnetic order, of which none was calculated, is likely to be lower.", "In its magnetic order, a distortion strains the crystal by up to 0.2% and shifts atoms by up to 0.03 Å, which is averaged out in the structure that is given."]}, "run_times": {"this_calculation": ["r²SCAN single point with force-theorem magnetic anisotropy, stopped by an error, 3 runs (18 atoms, 256 k-points, spin-polarised): 2.0 to 4.2 min each on 16 vCPUs (AMD EPYC), summing to 8.4 min."]}}